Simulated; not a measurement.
{"material": "P4/mbm Ta₃B₂(110) on Pm-3m NbIr₃(110)", "family": "joints between two conductors", "design": {"substrate": "NbIr3", "film": "Ta3B2", "fit": 1}, "method": "One abrupt interface between two stoichiometric slabs in vacuum, at 0 K, with the film strained to the substrate. Indices are on the axes of each space group's standard setting. Each crystal was relaxed beforehand in r²SCAN+rVV10 in VASP. The learned potential PET-MAD ranked its faces and endings, and with D3 chose the arrangement, and but for magnetic metals and some other magnets set the film's thinning and inner displacements and each slab's far face, which DFT holds as they are. r²SCAN+rVV10 in our DFT code (PAW, 480 eV, dipole correction) relaxed up to 6 Å on each side of the interface, and the same atoms of each slab alone, for up to three pairs of endings. The values are those of the pair with the highest work of separation less the cost of its two cuts, which is the potential's less what the bare slabs gain in DFT.", "check_against_measurements": {"summary": "The works were compared with published values for 30 pairs. The 6 pairs of solid elements, whose values rest on estimated surface energies, were 0.27 J/m² off (root mean square), but the 24 of a metal on a carbide, nitride or boride, mostly measured as liquid drops and then raised by 28% (the median by which the solid metals' calculated surface energies exceed their liquids' measured surface tensions), were 1.3 J/m² too high on average, and their differences hardly beat predicting none (1.15 against 1.26 J/m²). The work functions of 41 faces, nearly all of elements, were 0.31 eV off, and 0.11 eV too low on average. Works between other compounds, and the distance, are unchecked. About a fifth of the library was added after this comparison: most of its magnets, ordered alloys and semimetals, every crystal of over 24 atoms, and those with Pr, Nd or a noble gas.", "properties": {"work of separation": {"bar": "missed, with an error in a change of 1.18 J/m², against a bar of 0.45 and 1.44 for predicting no change", "least_change_taken_as_resolved": "1.45 J/m²"}, "contact potential": {"bar": "missed, with an error in a change of 0.41 eV, against a bar of 0.30 and 0.82 for predicting no change", "least_change_taken_as_resolved": "0.45 eV"}}}, "warnings": ["Nothing tests how far the two crystals would react in time, or whether this interface could be grown. Other faces, endings or oxygen contents can give very different values."], "substrate": {"formula": "NbIr3", "space_group": "Pm-3m", "lattice_lengths_A": [3.888, 3.888, 3.888], "face": "(110)", "cells_in_the_ending": 1, "outer_planes_before_relaxing": "Ir₂, NbIr at 1.4 Å, Ir₂ at 2.7 Å", "on_the_relaxed_bare_face": "each element's outermost atom lies at a depth of 0.0 Å for Ir and 1.2 Å for Nb", "bare_work_function_eV": 4.61}, "film": {"formula": "Ta3B2", "space_group": "P4/mbm", "lattice_lengths_A": [6.169, 6.169, 3.28], "face": "(110)", "cells_in_the_ending": 1, "outer_planes_before_relaxing": "Ta, Ta₂ at 0.6 Å, Ta at 1.3 Å, B at 1.9 Å", "on_the_relaxed_bare_face": "each element's outermost atom lies at a depth of 0.0 Å for Ta and 1.7 Å for B", "note": "The lattice lengths are the unstrained crystal's, and the bare levels the strained film's.", "bare_work_function_eV": 4.88}, "fit": "3 cells of Ta₃B₂(110) on 4 of NbIr₃(110), with [001] along [1-12], in 85.5 Å² and 170 atoms; the film is strained by +2.9% and −3.2% in the plane and +0.2% along its normal", "values": {"work_of_separation_J_per_m2": 5.69, "shortest_distance_across_A": 2.42, "contact_potential_eV": 0.27}, "standard_errors": {}, "definitions": {"work_of_separation_J_per_m2": "The energy to part the interface into two relaxed slabs, with the film still strained.", "shortest_distance_across_A": "The shortest distance between an atom of the substrate and one of the film.", "contact_potential_eV": "The film's work function less the substrate's, on the bare faces that join."}, "search": ["the learned potential PET-MAD, with D3's dispersion, relaxed 48 placings of 6 pairs of endings, and has a work of separation of 5.99 J/m² for this one", "NbIr₃ ends, before relaxing and in one cell of its face, in Ir₂, NbIr at 1.4 Å, Ir₂ at 2.7 Å", "Ta₃B₂ ends, before relaxing and in one cell of its face, in Ta, Ta₂ at 0.6 Å, Ta at 1.3 Å, B at 1.9 Å"], "other_endings": ["in the same DFT with Ta₃B₂ ending in B, Ta₂B₂ at 0.9 Å, B at 1.9 Å, Ta at 2.5 Å, which ranks 0.64 J/m² behind: contact potential +0.47 eV and work of separation 5.05 J/m², with a bare work function of 5.08 eV for Ta₃B₂ and B–Ir nearest across (its joined cell's furthest atom, of Ir, moved 0.62 Å)", "in the same DFT with NbIr₃ ending in NbIr, Ir₂ at 1.4 Å, NbIr at 2.7 Å and Ta₃B₂ ending in Ta, Ta at 0.6 Å, B at 1.2 Å, Ta₂B₂ at 2.2 Å (the cut goes through a plane of Ta₂, and leaves it partly filled, with Ta), which ranks 0.85 J/m² behind: contact potential −0.03 eV and work of separation 4.99 J/m², with a bare work function of 3.92 eV for NbIr₃, a bare work function of 3.89 eV for Ta₃B₂ and B–Ir nearest across (its joined cell's furthest atom, of Nb, moved 4.06 Å; less sure, for a rearranged joined cell)"], "bonding": "shortest distance across 2.42 Å (Ta–Ir, the film's atom first); contacts within 1.17 times their covalent radii and 0.7 Å of both atoms' shortest: Ta–Ir 23.4 per nm² at 2.42–2.99 Å, Ta–Nb 1.2 per nm² at 3.31 Å", "structure": {"cell_A": [[7.776, 5.498, 0.0], [-7.776, 5.498, 0.0], [0.0, 0.0, 40.32]], "symbols": "Nb Ir Ir Ir Nb Ir Ir Ir Nb Ir Ir Ir Nb Ir Ir Ir Nb Ir Ir Ir Nb Ir Ir Ir Nb Ir Ir Ir Nb Ir Ir Ir Nb Ir Ir Ir Nb Ir Ir Ir Nb Ir Ir Ir Nb Ir Ir Ir Nb Ir Ir Ir Nb Ir Ir Ir Nb Ir Ir Ir Nb Ir Ir Ir Nb Ir Ir Ir Nb Ir Ir Ir Nb Ir Ir Ir Nb Ir Ir Ir B Ta Ta B B B Ta Ta Ta Ta B Ta Ta B B B Ta Ta Ta Ta B Ta Ta B B B Ta Ta Ta Ta B Ta Ta B B B Ta Ta Ta Ta B Ta Ta B B B Ta Ta Ta Ta B Ta Ta B B B Ta Ta Ta Ta B Ta Ta B B B Ta Ta Ta Ta B Ta Ta B B B Ta Ta Ta Ta B Ta Ta B B B Ta Ta Ta Ta", "substrate_atoms": 80, "positions_from_the_learned_potential_A": [[3.89, 2.75, 7.17], [-3.89, 5.49, 7.19], [-1.94, 9.61, 8.33], [-1.94, 6.88, 8.33], [-3.89, 5.5, 9.79], [-3.89, 8.24, 9.77], [-1.94, 6.87, 11.16], [-1.94, 9.62, 11.16], [-3.89, 8.25, 12.54], [-3.89, 5.5, 12.54], [-1.94, 9.62, 13.91], [-1.94, 6.87, 13.91], [-3.88, 5.5, 15.31], [3.89, 2.75, 15.29], [-1.94, 6.86, 16.61], [-1.95, 9.61, 16.61], [3.87, 2.78, 18.06], [-3.87, 5.49, 18.03], [5.81, 4.33, 19.29], [-1.95, 6.96, 19.28], [0.0, 2.75, 7.17], [0.0, 10.99, 7.19], [1.94, 4.11, 8.33], [1.94, 1.38, 8.33], [-0.0, 11.0, 9.79], [-0.0, 2.75, 9.77], [1.94, 1.38, 11.16], [1.94, 4.12, 11.16], [0.0, 2.75, 12.54], [0.0, 0.0, 12.54], [1.94, 4.12, 13.91], [1.94, 1.37, 13.91], [0.0, 0.0, 15.3], [-0.0, 2.75, 15.3], [1.95, 1.38, 16.61], [1.95, 4.13, 16.67], [-0.03, 2.77, 18.1], [7.76, 5.5, 18.0], [1.92, 4.04, 19.49], [-5.88, 6.77, 19.26], [0.0, 8.25, 7.17], [0.0, 5.49, 7.19], [1.94, 9.61, 8.33], [1.94, 6.88, 8.33], [-0.0, 5.5, 9.79], [-0.0, 8.24, 9.77], [1.94, 6.87, 11.16], [1.94, 9.62, 11.16], [0.0, 8.25, 12.54], [0.0, 5.5, 12.54], [1.94, 9.62, 13.91], [1.94, 6.87, 13.91], [0.0, 5.49, 15.33], [0.0, 8.25, 15.3], [1.94, 6.88, 16.66], [-5.84, 4.14, 16.62], [0.02, 8.24, 18.1], [0.0, 5.5, 18.05], [2.02, 9.46, 19.28], [1.95, 6.66, 19.43], [-3.89, 2.75, 7.17], [3.89, 5.49, 7.19], [-1.94, 4.11, 8.33], [-1.94, 1.38, 8.33], [3.89, 5.5, 9.79], [3.89, 8.24, 9.77], [-1.94, 1.38, 11.16], [-1.94, 4.12, 11.16], [3.89, 8.25, 12.54], [3.89, 5.5, 12.54], [-1.94, 4.12, 13.91], [5.83, 6.87, 13.91], [3.88, 5.5, 15.32], [-3.89, 2.75, 15.3], [5.84, 6.86, 16.64], [-1.94, 4.12, 16.67], [3.91, 8.22, 18.08], [3.88, 5.51, 18.02], [-1.97, 4.23, 19.5], [-1.96, 1.56, 19.42], [-2.71, 7.76, 33.15], [-3.11, 5.57, 32.52], [2.87, 2.62, 32.52], [-0.7, 4.92, 32.32], [0.46, 3.28, 32.33], [-2.71, 7.76, 31.42], [-1.42, 3.18, 30.98], [3.78, 4.08, 30.29], [-1.43, 5.95, 30.29], [-4.01, 6.85, 29.64], [-0.12, 4.1, 29.05], [-0.5, 1.88, 28.1], [-2.34, 4.48, 28.1], [-3.28, 8.56, 28.1], [-2.15, 6.97, 28.1], [-0.12, 4.1, 27.16], [-4.01, 6.85, 26.55], [-1.42, 5.92, 25.92], [3.76, 4.1, 25.92], [-1.42, 3.18, 25.28], [-2.72, 7.74, 24.7], [-3.09, 5.52, 23.73], [2.84, 2.67, 23.73], [-0.67, 4.88, 23.71], [0.44, 3.3, 23.71], [-2.76, 7.77, 22.87], [-1.44, 3.14, 22.2], [3.8, 4.11, 21.35], [-1.33, 5.78, 21.5], [-3.97, 6.83, 21.05], [-5.3, 5.93, 33.15], [2.08, 9.24, 32.52], [0.27, 0.79, 32.52], [-3.3, 3.08, 32.32], [5.64, 6.94, 32.33], [-5.3, 5.93, 31.42], [3.76, 6.85, 30.98], [1.19, 2.25, 30.29], [-4.02, 4.12, 30.29], [-6.6, 5.01, 29.64], [-2.71, 2.27, 29.05], [4.68, 5.55, 28.1], [2.85, 8.14, 28.1], [-5.87, 6.72, 28.1], [-4.74, 5.14, 28.1], [-2.71, 2.26, 27.16], [-6.6, 5.01, 26.55], [-4.0, 4.1, 25.91], [1.18, 2.27, 25.92], [3.77, 6.85, 25.29], [-5.3, 5.94, 24.68], [2.11, 9.23, 23.75], [0.25, 0.84, 23.76], [-3.28, 3.06, 23.71], [5.62, 6.95, 23.74], [-5.29, 5.93, 22.83], [3.77, 6.85, 22.24], [1.13, 2.41, 21.46], [-4.0, 4.08, 21.33], [-6.73, 5.13, 21.2], [-0.12, 9.59, 33.15], [-0.52, 7.41, 32.52], [5.46, 4.45, 32.52], [1.89, 6.75, 32.32], [3.05, 5.11, 32.33], [-0.12, 9.59, 31.42], [1.17, 5.01, 30.98], [6.37, 5.91, 30.29], [1.16, 7.78, 30.29], [-1.42, 8.68, 29.64], [2.47, 5.93, 29.05], [2.09, 3.72, 28.1], [0.25, 6.31, 28.1], [-0.68, 10.39, 28.1], [0.44, 8.8, 28.1], [2.47, 5.93, 27.16], [-1.42, 8.68, 26.55], [1.18, 7.76, 25.92], [6.36, 5.94, 25.93], [1.18, 5.02, 25.28], [-0.12, 9.6, 24.73], [-0.49, 7.36, 23.76], [5.42, 4.47, 23.78], [1.91, 6.75, 23.73], [3.04, 5.13, 23.71], [-0.12, 9.6, 22.92], [1.23, 5.05, 22.21], [6.27, 5.88, 21.57], [1.24, 7.82, 21.51], [-1.36, 8.55, 21.25]], "relaxed_positions_A": [[3.89, 2.75, 7.17], [-3.89, 5.49, 7.19], [-1.94, 9.61, 8.33], [-1.94, 6.88, 8.33], [-3.89, 5.5, 9.79], [-3.89, 8.24, 9.77], [-1.94, 6.87, 11.16], [-1.94, 9.62, 11.16], [-3.89, 8.25, 12.54], [-3.89, 5.5, 12.54], [-1.94, 9.62, 13.91], [-1.94, 6.87, 13.91], [-3.88, 5.5, 15.32], [3.88, 2.75, 15.29], [-1.94, 6.86, 16.61], [-1.95, 9.61, 16.62], [3.85, 2.78, 18.09], [-3.87, 5.49, 18.02], [5.81, 4.34, 19.28], [-1.96, 6.96, 19.28], [0.0, 2.75, 7.17], [0.0, 10.99, 7.19], [1.94, 4.11, 8.33], [1.94, 1.38, 8.33], [-0.0, 11.0, 9.79], [-0.0, 2.75, 9.77], [1.94, 1.38, 11.16], [1.94, 4.12, 11.16], [0.0, 2.75, 12.54], [0.0, 0.0, 12.54], [1.94, 4.12, 13.91], [1.94, 1.37, 13.91], [-0.01, -0.0, 15.31], [-0.01, 2.75, 15.3], [1.94, 1.38, 16.61], [1.94, 4.12, 16.66], [-0.02, 2.76, 18.14], [7.77, 5.49, 17.98], [1.9, 4.04, 19.49], [-5.87, 6.75, 19.28], [0.0, 8.25, 7.17], [0.0, 5.49, 7.19], [1.94, 9.61, 8.33], [1.94, 6.88, 8.33], [-0.0, 5.5, 9.79], [-0.0, 8.24, 9.77], [1.94, 6.87, 11.16], [1.94, 9.62, 11.16], [0.0, 8.25, 12.54], [0.0, 5.5, 12.54], [1.94, 9.62, 13.91], [1.94, 6.87, 13.91], [0.0, 5.5, 15.34], [-0.0, 8.25, 15.28], [1.94, 6.89, 16.66], [-5.85, 4.14, 16.61], [0.02, 8.24, 18.12], [-0.01, 5.51, 18.04], [2.03, 9.46, 19.28], [1.93, 6.64, 19.43], [-3.89, 2.75, 7.17], [3.89, 5.49, 7.19], [-1.94, 4.11, 8.33], [-1.94, 1.38, 8.33], [3.89, 5.5, 9.79], [3.89, 8.24, 9.77], [-1.94, 1.38, 11.16], [-1.94, 4.12, 11.16], [3.89, 8.25, 12.54], [3.89, 5.5, 12.54], [-1.94, 4.12, 13.91], [5.83, 6.87, 13.91], [3.88, 5.5, 15.33], [-3.89, 2.75, 15.3], [5.83, 6.86, 16.63], [-1.94, 4.12, 16.66], [3.91, 8.22, 18.09], [3.88, 5.52, 18.01], [-1.98, 4.22, 19.5], [-1.95, 1.56, 19.44], [-2.68, 7.76, 33.18], [-3.07, 5.57, 32.54], [2.9, 2.61, 32.54], [-0.67, 4.91, 32.35], [0.49, 3.27, 32.35], [-2.68, 7.75, 31.45], [-1.38, 3.18, 31.01], [3.81, 4.07, 30.32], [-1.4, 5.94, 30.32], [-3.98, 6.84, 29.66], [-0.09, 4.09, 29.08], [-0.46, 1.88, 28.13], [-2.3, 4.47, 28.13], [-3.24, 8.55, 28.13], [-2.12, 6.96, 28.13], [-0.09, 4.09, 27.18], [-3.98, 6.84, 26.58], [-1.38, 5.91, 25.94], [3.79, 4.09, 25.94], [-1.38, 3.17, 25.29], [-2.69, 7.74, 24.72], [-3.05, 5.52, 23.74], [2.87, 2.66, 23.74], [-0.64, 4.88, 23.72], [0.47, 3.3, 23.71], [-2.72, 7.76, 22.89], [-1.41, 3.13, 22.21], [3.83, 4.11, 21.38], [-1.28, 5.77, 21.5], [-3.96, 6.83, 21.07], [-5.27, 5.92, 33.18], [2.11, 9.23, 32.54], [0.31, 0.78, 32.54], [-3.26, 3.08, 32.35], [5.68, 6.94, 32.35], [-5.27, 5.92, 31.45], [3.8, 6.84, 31.01], [1.22, 2.24, 30.32], [-3.99, 4.11, 30.32], [-6.57, 5.01, 29.66], [-2.68, 2.26, 29.08], [4.72, 5.54, 28.13], [2.88, 8.14, 28.13], [-5.83, 6.72, 28.13], [-4.71, 5.13, 28.13], [-2.68, 2.26, 27.18], [-6.57, 5.01, 26.58], [-3.97, 4.09, 25.94], [1.21, 2.27, 25.94], [3.8, 6.84, 25.31], [-5.26, 5.94, 24.71], [2.15, 9.22, 23.77], [0.29, 0.84, 23.78], [-3.25, 3.06, 23.71], [5.67, 6.94, 23.75], [-5.25, 5.92, 22.86], [3.8, 6.84, 22.29], [1.14, 2.42, 21.45], [-3.97, 4.07, 21.37], [-6.67, 5.12, 21.22], [-0.08, 9.59, 33.18], [-0.48, 7.4, 32.54], [5.49, 4.45, 32.54], [1.92, 6.74, 32.35], [3.08, 5.11, 32.35], [-0.09, 9.59, 31.45], [1.21, 5.01, 31.01], [6.41, 5.91, 30.32], [1.2, 7.78, 30.32], [-1.38, 8.67, 29.66], [2.5, 5.93, 29.08], [2.13, 3.71, 28.13], [0.29, 6.31, 28.13], [-0.65, 10.38, 28.13], [0.47, 8.8, 28.13], [2.5, 5.92, 27.18], [-1.38, 8.67, 26.58], [1.21, 7.75, 25.94], [6.39, 5.93, 25.95], [1.21, 5.01, 25.29], [-0.09, 9.59, 24.75], [-0.46, 7.35, 23.78], [5.45, 4.47, 23.79], [1.94, 6.75, 23.73], [3.08, 5.12, 23.72], [-0.09, 9.59, 22.93], [1.26, 5.05, 22.23], [6.31, 5.88, 21.57], [1.28, 7.82, 21.51], [-1.34, 8.57, 21.24]], "largest_force_eV_per_A": 0.02}, "run_times": ["structure search with the learned potential PET-MAD and D3 (170 atoms): 373 s on 16 vCPUs (AMD EPYC).", "r²SCAN+rVV10 relaxation of a slab in our DFT code, 8 runs (80 to 170 atoms): 101 to 665 s each on 16 vCPUs (AMD EPYC, Intel Xeon).", "r²SCAN+rVV10 single point of a slab in our DFT code, 3 runs (170 atoms): 171 to 233 s each on 60 vCPUs (Intel Xeon).", "r²SCAN+rVV10 single point of a slab in our DFT code, 5 runs (80 to 90 atoms): 64 to 185 s each on 16 vCPUs (Intel Xeon)."]}